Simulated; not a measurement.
{"formula": "Sn(SO3)2", "space_group": "P2_1/c", "property": "large polarons", "method": {"name": "r²SCAN, by Fröhlich's model and Feynman's solution of it, from the band masses, the Born charges and the vibrations at Γ", "program": "dft", "known_error": "In our tests on six simple semiconductors and halides, the electrons' coupling lay within 20% of the value that follows from measurements in five (listed by Devreese, arXiv:cond-mat/0004497) and was half of it in CuCl (whose measured phonon we took from memory), and holes, edges of d or f bands and compounds of Pb, Bi or Po weren't tested."}, "notes": ["Spin–orbit coupling is left out. Where an edge is made of the levels of Sn, other than s levels, it can change that carrier's mass severalfold, and the other values change with the mass.", "Masses are in electron masses, at the polar phonons' energy from each band edge, and α is the Fröhlich coupling. The model leaves out short-range forces, which can trap a carrier whatever its α.", "Here k is in the reciprocal vectors of the cell that is given.", "The remaining notes are on the crystal's structure and ground state.", "The gap in r²SCAN is typically 20 to 30% too narrow, by our tests."], "caution": "Some of these results are doubtful; see the notes after them.", "values": {"electron_frohlich_coupling": 2.93, "electron_polaron_binding_meV": 173, "electron_polaron_mass_m_e": 1.6, "hole_frohlich_coupling": 5.11, "hole_polaron_binding_meV": 314, "hole_polaron_mass_m_e": 11, "mean_longitudinal_polar_phonon_meV": 57}, "structure": {"cell": {"a": 4.734, "b": 8.421, "c": 7.083, "beta": 114}, "sites": [["Sn", "2a", 0, 0, 0], ["S", "4e", 0.3432, 0.1589, 0.7092], ["O", "4e", 0.0859, 0.0769, 0.7522], ["O", "4e", 0.2746, 0.1619, 0.2107], ["O", "4e", 0.3693, 0.6511, 0.581]], "relaxed_in": "r²SCAN", "starting_structure": "a guess, made by putting other elements into another crystal's structure, and relaxing or resizing it with learned potentials"}, "ground_state": {"method": "r²SCAN", "program": "dft", "energy_above_hull_meV_per_atom": 53, "magnetic_order": "none"}, "notes_on_the_results": {"notes": ["ε∞ is 3.05 and ε₀ is 7.46, and 1/ε∞ − 1/ε₀, as a mean over directions, is 0.191. The longitudinal polar modes that screen most lie between 25 and 129 meV. One mean stands for them only roughly.", "Electrons, at a point near k = (0.29, 0, −0.61): the conductivity mass is 0.79, and α uses ⟨√m⟩² = 0.84. Summed over the polar modes, α is 2.93, and with a mean phonon of 57 meV the length √(ħ/2mω) is 8.9 Å. The polaron is bound by 173 meV, and its mass is 1.6. By direction and band, the masses run from about 0.55 to 1.8 or more, so one mass stands for them only roughly.", "Holes, at Γ: the conductivity mass is 2.5, and α uses ⟨√m⟩² = 2.6. Summed over the polar modes, α is 5.11, and with a mean phonon of 57 meV the length √(ħ/2mω) is 5.1 Å. The polaron is bound by 314 meV, and its mass is 11. So heavy a carrier, with so short a length, may really be a small polaron, which this model doesn't describe.", "The lowest vibration at Γ, at 23 cm⁻¹, is too near zero to tell whether the crystal would distort."]}, "run_times": {"this_property": ["r²SCAN DFPT Γ-point phonons, permittivity and Born charges with their ground state (18 atoms, 40 k-points, further k-points of its own for the field's response): 29 s on 16 vCPUs (AMD EPYC).", "r²SCAN single point with band energies, 2 runs (18 atoms, 40 k-points): 10 s (bands at 197 k-points) and 11 s (bands at 105 k-points) on 16 vCPUs (AMD EPYC).", "r²SCAN single point with band energies (18 atoms, 40 k-points, bands at 1 k-point): 6 s on 4 vCPUs (AMD EPYC).", "Together these used 14 vCPU-minutes."]}}